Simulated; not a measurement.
{"formula": "GaCr5Se8", "space_group": "C2/m", "property": "band gap", "method": {"name": "HSE06, without phonons or spin–orbit coupling", "program": "dft", "known_error": "In our tests on 44 magnetic insulators of 3d metals, HSE06 missed the measured gap, mostly an edge of absorption, by 0.7 eV on average, and was usually too wide."}, "notes": ["The least direct gap is taken within one spin.", "HSE06's band edges were sought on its k-mesh, at points where the ground state's bands lie at or near their edges, and where its own levels pointed to a narrower gap. So a place that symmetry doesn't fix is usually taken from those bands, and is only rough.", "HSE06 can open a false gap in a magnetic chalcogenide, pnictide or intermetallic compound of V, Cr, Fe, Co or Ni that is really a metal, or make a real gap far too wide: in one of our tests three times the measured one.", "Coordinates of k are in the reciprocal axes of the conventional cell.", "The remaining notes are on the crystal's structure and ground state.", "r²SCAN can choose the wrong magnetic order, or give one to a crystal that really has none."], "caution": "The crystal's structure or ground state is in some doubt; see the notes after the results.", "structure": {"cell": {"a": 19.004, "b": 3.655, "c": 8.99, "beta": 105.99}, "sites": [["Ga", "2a", 0, 0, 0], ["Cr", "2d", 0, 0.5, 0.5], ["Cr", "4i", 0.1564, 0, 0.4683], ["Cr", "4i", 0.2043, 0, 0.8341], ["Se", "4i", 0.0769, 0, 0.6493], ["Se", "4i", 0.2628, 0, 0.3461], ["Se", "4i", 0.3305, 0, 0.0107], ["Se", "4i", 0.42, 0, 0.6868]], "relaxed_in": "r²SCAN", "starting_structure": "a guess, made by putting other elements into another crystal's structure, and relaxing or resizing it with learned potentials"}, "values": {"band_gap_eV": 0.83, "gap_type": "indirect", "valence_top_at": "near k = (0.62, 0, 0.27)", "conduction_bottom_at": "near k = (0, 0.15, 0)", "least_direct_gap_eV": 0.95, "least_direct_gap_at": "near k = (0, 0.15, 0)"}, "ground_state": {"method": "r²SCAN", "program": "dft", "energy_above_hull_meV_per_atom": 69, "band_gap_eV": 0.37, "magnetic_order": "ferromagnetic"}, "notes_on_the_results": {"notes": ["Both edges belong to the majority spin.", "The remaining notes are on the crystal's structure and ground state.", "Another structure of this formula, one from Alexandria in space group F-43m, lies 63 meV per atom below the crystal.", "The gap depends on the magnetic order: on the k-points of the final runs in r²SCAN, an order with opposed spins at +5.5 meV per Cr has a gap about 0.3 eV wider than the given order's."]}, "run_times": {"this_property": ["HSE06 single point with band energies, 2 runs (14 atoms, 36 k-points, bands at 12 k-points, spin-polarised): 55 to 68 s each on 16 vCPUs (AMD EPYC).", "PBEsol+U single point, 6 runs (14 atoms, 10 k-points, spin-polarised): 13 to 21 s each on 4 vCPUs, summing to 1.7 min.", "PBEsol+U search for the lowest filling of the orbitals (14 atoms, 10 k-points, spin-polarised, light settings): 2.0 min on 4 vCPUs (Intel Xeon).", "Together these used 48 vCPU-minutes."]}}